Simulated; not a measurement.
{"formula": "Na5Pr4Si4O16F", "space_group": "I-4", "property": "large polarons", "method": {"name": "r²SCAN, by Fröhlich's model and Feynman's solution of it, from the band masses, the Born charges and the vibrations at Γ", "program": "our DFT code", "known_error": "In our tests on six simple semiconductors and halides, the electrons' coupling lay within 20% of the value that follows from measurements in five (listed by Devreese, arXiv:cond-mat/0004497) and was half of it in CuCl (whose measured phonon we took from memory), and holes, edges of d or f bands and compounds of Pb, Bi or Po weren't tested; none of those tests used our PAW files with 4f in the core."}, "notes": ["With 4f held in the core, the band edges are those of the other electrons, and the real crystal may have a 4f level between them.", "Masses are in electron masses, at the polar phonons' energy from each band edge, and α is the Fröhlich coupling. The model leaves out short-range forces, which can trap a carrier whatever its α.", "Here k is in the reciprocal vectors of the cell that is given.", "The remaining notes are on the crystal's structure and ground state.", "Pr is calculated as trivalent, with its 4f electrons held in the core, so their moment and levels are left out. Its PAW file is pslibrary's, regenerated with an added f projector that was set by agreement with VASP.", "Pr's filled 4f level can really lie above the anions' bands, and narrow the gap greatly.", "The gap in r²SCAN is usually too narrow, unless a real 4f level lies inside it."], "caution": "Some of these results are doubtful; see the notes after them.", "values": {"electron_frohlich_coupling": 3.15, "electron_polaron_binding_meV": 167, "electron_polaron_mass_m_e": 1.0, "hole_frohlich_coupling": 15.4, "hole_polaron_binding_meV": null, "hole_polaron_mass_m_e": null, "mean_longitudinal_polar_phonon_meV": 51}, "structure": {"cell": {"a": 12.019, "c": 5.495}, "sites": [["Na", "2a", 0, 0, 0], ["Na", "8g", 0.0885, 0.3947, 0.4839], ["Pr", "8g", 0.1177, 0.8155, 0.48], ["Si", "8g", 0.1008, 0.2478, 0.991], ["O", "8g", 0.0371, 0.2183, 0.7378], ["O", "8g", 0.0452, 0.1832, 0.22], ["O", "8g", 0.1052, 0.3825, 0.0333], ["O", "8g", 0.2018, 0.7715, 0.0493], ["F", "2b", 0, 0, 0.5]], "relaxed_in": "r²SCAN", "starting_structure": "a calculated one from the Materials Project"}, "ground_state": {"method": "r²SCAN", "program": "our DFT code", "energy_above_hull_meV_per_atom": 0, "magnetic_order_without_4f_moments": "none"}, "notes_on_the_results": {"notes": ["ε∞ is 3.01 and ε₀ is 12.6, and 1/ε∞ − 1/ε₀, as a mean over directions, is 0.252. The longitudinal polar modes that screen most lie between 25 and 124 meV. One mean stands for them only roughly.", "Electrons, at Γ: the conductivity mass is 0.52, and α uses ⟨√m⟩² = 0.52. Summed over the polar modes, α is 3.15, and with a mean phonon of 51 meV the length √(ħ/2mω) is 12.0 Å. The polaron is bound by 167 meV, and its mass is 1.0.", "Holes, at a point near k = (0, 0, 0.16): the conductivity mass is 12, and α uses ⟨√m⟩² = 13. Summed over the polar modes, α is 15.37, and with a mean phonon of 51 meV the length √(ħ/2mω) is 2.4 Å. The polaron is bound by 1420 meV, and its mass is 11000. The polaron's binding and mass count as no value, since so strongly coupled a carrier may well trap itself and hop, which a large polaron's model doesn't describe."]}, "run_times": {"this_property": ["Our DFT code, r²SCAN DFPT Γ-point phonons, permittivity and Born charges with their ground state (30 atoms, 24 k-points): 25 min on 16 vCPUs (Intel Xeon).", "Our DFT code, r²SCAN single point with band energies, 2 runs (30 atoms, 24 k-points): 10 s (bands at 49 k-points) and 53 s (bands at 98 k-points) on 16 vCPUs.", "Together these used 6.9 vCPU-hours."]}}